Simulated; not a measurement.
{"formula": "TaNbFe2Sb2", "space_group": "Pm", "property": "refractive index and optical absorption", "method": {"name": "r²SCAN by independent particles, moved to HSE06's gap, without excitons, local fields, phonons or spin–orbit coupling", "program": "dft", "known_error": "In our tests on 54 crystals with direct gaps over 1.2 eV, it missed the refractive index measured below the gap by 3% on average, while Abbe numbers were about a quarter too high, and absorption near the edge was often only half the measured."}, "notes": ["If p, d or f levels of Sb form a band edge, spin–orbit coupling mixes them, which can brighten a weak or forbidden transition, though not one that parity forbids.", "The onsets share the error of HSE06's gap. In our tests on eight compounds of Cr, Fe, Co or Ni without moments, HSE06's gap was always wider than the measured one, by 0.5 to 2.3 eV, about as much as it lay above plain r²SCAN's.", "Coordinates of k are in the reciprocal axes of the conventional cell."], "caution": "Some of these results are doubtful; see the notes after them.", "values": {"refractive_index_at_long_wavelengths": 4.28, "electronic_permittivity": 18.3, "refractive_index_at_589_nm": 5.58, "birefringence_at_long_wavelengths": 0.002, "birefringence_at_589_nm": 0.007, "abbe_number": null, "onset_of_direct_absorption_at_1_per_μm_eV": 2.09, "onset_above_band_gap_eV": 0.74, "onset_of_direct_absorption_at_10_per_μm_eV": 2.46, "direct_absorption_at_589_nm_per_μm": 1.2, "efficiency_of_an_ideal_solar_cell_0.5_μm_thick_by_direct_absorption_percent": 12.6}, "structure": {"cell": {"a": 8.371, "b": 4.185, "c": 12.556, "beta": 109.47}, "sites": [["Ta", "1a", 0, 0, 0], ["Ta", "1a", 0.25, 0, 0.5], ["Ta", "1a", 0.5, 0, 0], ["Ta", "1b", 0.125, 0.5, 0.75], ["Nb", "1a", 0.75, 0, 0.5], ["Nb", "1b", 0.375, 0.5, 0.25], ["Nb", "1b", 0.6251, 0.5, 0.7501], ["Nb", "1b", 0.875, 0.5, 0.25], ["Fe", "1a", 0.1876, 0, 0.8751], ["Fe", "1a", 0.4371, 0, 0.3751], ["Fe", "1a", 0.6877, 0, 0.8753], ["Fe", "1a", 0.9381, 0, 0.3752], ["Fe", "1b", 0.0623, 0.5, 0.1246], ["Fe", "1b", 0.3121, 0.5, 0.625], ["Fe", "1b", 0.5622, 0.5, 0.1245], ["Fe", "1b", 0.8131, 0.5, 0.6252], ["Sb", "1a", 0.1249, 0, 0.2499], ["Sb", "1a", 0.3746, 0, 0.75], ["Sb", "1a", 0.6248, 0, 0.2497], ["Sb", "1a", 0.8757, 0, 0.7503], ["Sb", "1b", 0.0006, 0.5, 0.5003], ["Sb", "1b", 0.2499, 0.5, 0.9997], ["Sb", "1b", 0.4995, 0.5, 0.5001], ["Sb", "1b", 0.75, 0.5, 0]], "relaxed_in": "r²SCAN", "starting_structure": "a calculated one from the Open Quantum Materials Database"}, "ground_state": {"method": "r²SCAN", "program": "dft", "energy_above_hull_meV_per_atom": 0, "magnetic_order": "none"}, "notes_on_the_results": {"notes": ["Every transition is moved up by 0.53 eV, which makes the least direct gap 1.56 eV, as in HSE06. The band gap in HSE06 is 1.36 eV, and without phonons nothing is absorbed between the two.", "The transition across r²SCAN's least direct gap, at a point near k = (0, 0.5, 0.42), is forbidden or nearly so: its Kane energy 2|p|²/m is under 0.01 eV. The first transition at that point whose mean Kane energy is 1 eV or more lies 0.98 eV higher.", "Direct absorption that is under 1 per μm, but can still matter in a thick piece, begins at the least direct gap of 1.56 eV.", "Up to 9 eV, the mean ε₂, smoothed by 0.1 eV, has peaks of 46 at 2.7 eV, 31 at 3.4 eV and 7.0 at 8.7 eV.", "Light of 589 nm lies above the direct gap, so the index there is the real part of a complex one, which we haven't tested and which can change fast with the wavelength. The mean index rises by 3.3696 from 656 to 486 nm, for an Abbe number of 1.4, which doesn't count, since the crystal absorbs at or near those wavelengths.", "Sunlight (AM1.5G) offers 34.4 mA/cm² above the band gap of 1.36 eV, of which a film 500 nm thick on a mirror, with no reflection at its front, absorbs 13.3 by direct transitions. With only the radiative loss of a perfect absorber with that gap, a film's efficiency would be 12.6%.", "The remaining notes are on the crystal's structure and ground state.", "Without spin–orbit coupling, a narrow gap in r²SCAN of a compound of Sb, Te, Hg or Tl can be too wide as well as too narrow."]}, "run_times": {"this_property": ["HSE06 single point with band energies (24 atoms, 50 k-points, bands at 8 k-points): 74 s on 32 vCPUs (AMD EPYC).", "r²SCAN single point with independent-particle optics (24 atoms, 72 k-points, 339 bands, k·p interpolation between the k-points): 2.6 min on 16 vCPUs (AMD EPYC).", "r²SCAN single point with independent-particle optics (24 atoms, 72 k-points, 1 k-point for the optics, 113 empty bands): 3.2 min on 16 vCPUs (Intel Xeon).", "Together these used 2.2 vCPU-hours."]}}